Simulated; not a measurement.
{"formula": "NiAgSn6", "space_group": "R-3", "property": "Mössbauer parameters", "of": {"nucleus": "119Sn"}, "method": {"name": "r²SCAN", "program": "dft", "known_error": "In our tests its isomer shifts missed 27 measured ones by 0.12 mm/s on average, and its splittings were typically a quarter off, and too large for tin(II)."}, "notes": ["The parameters are for atoms at rest. Velocities are for the γ ray of 23.87 keV. The splitting has the sign of eQVzz, for the excited level's tabulated quadrupole moment Q of −132 mb (Stone, IAEA, INDC(NDS)-0833, 2021).", "The isomer shift is against CaSnO₃ or SnO₂, from the density at the nucleus by a straight line that is fitted to the measured shifts of 27 sites. How well it ranks similar crystals hasn't been tested.", "Spin–orbit coupling is left out, which can move the gradients at and beside Sn. In our tests it moved some heavy elements' by next to nothing, and Bi's in Bi₂Se₃ by over half.", "The remaining notes are on the crystal's structure and ground state.", "r²SCAN puts grey tin, the reference for Sn, about 0.1 eV per atom too far below white tin, the metal (against the real difference in Mehl et al., arXiv:2010.07168). So a metal's formation energy can be about 0.1 eV too high for each Sn atom, as our fit to measured intermetallics also finds, with a wide scatter. That changes its energy above the hull only where elemental Sn is a competing phase."], "structure": {"cell": {"a": 6.465, "c": 16.04}, "sites": [["Ni", "3a", 0, 0, 0], ["Ag", "3b", 0, 0, 0.5], ["Sn", "18f", 0.0334, 0.4053, 0.4137]], "relaxed_in": "r²SCAN", "starting_structure": "a calculated one from the Alexandria database"}, "values": {"sites": {"Sn": {"isomer_shift_mm_per_s": 2.51, "quadrupole_splitting_mm_per_s": 1.33, "Vzz_1e21_V_per_m2": -15.8, "asymmetry": 0.31, "Vzz_axis": "towards a neighbouring Ni"}}}, "ground_state": {"method": "r²SCAN", "program": "dft", "energy_above_hull_meV_per_atom": 153, "magnetic_order": "none"}, "notes_on_the_results": {"notes": ["By Löwdin's projections, Sn's valence shell holds 1.63 s and 2.47 p electrons, of which the p orbital along the axis of Vzz holds 0.92 electrons, and the two across it 0.78 each on average. These counts move charge from anions to cations, so they compare only between sites with like neighbours, and to about 0.03 electron. In our tests an imbalance of under 0.2 electron followed the gradient poorly. In a few test crystals an s electron was worth about +3.6 mm/s of shift, and a p electron −0.4."]}, "run_times": {"this_property": ["r²SCAN single point with electric field gradients, 2 runs (8 atoms): 11 s (10×10×10 k-mesh) and 30 s (13×13×13 k-mesh) on 16 vCPUs.", "r²SCAN single point (8 atoms, 448 k-points): 61 s on 4 vCPUs (Intel Xeon).", "Together these used 15 vCPU-minutes."]}}